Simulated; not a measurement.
{"formula": "Rb3Cd2MnCl9", "space_group": "P-3m1", "property": "relaxed structure and formation energy", "method": {"name": "r²SCAN+U+rVV10 (U = 1.7 eV on Mn)", "program": "dft", "known_error": "On oxides and halides with a U in our tests, it missed measured formation enthalpies by 0.03 eV per atom and volumes by 2% on average. Its competing phases and elements may have used any of our builds. Put on one zero, their energies agreed within 0.13 meV per atom in nine of ten, but about one magnetic run in fifty ended in another state."}, "notes": ["A learned potential took the relaxation's first steps, and DFT finished it. No distortion of lower symmetry was looked for, except any that an order of spins or orbitals brings, so the crystal may be unstable against one.", "The hull is built from a list of measured and predicted phases of these elements, in the same method. Most of those were relaxed by a learned potential and then loosely by DFT, which in a few left the potential's cell as it was.", "The energies of the metals with a U, and of O₂, F₂ and Cl₂, each have a shift that is fitted to measured formation enthalpies.", "A label such as Rb1 counts that element's sites, in the structure's order.", "The formation energy is relative to bcc Rb, hcp Cd, Mn's fitted energy and Cl₂'s fitted energy.", "Our list of phases has no other structure of this formula, so none was compared.", "Its gap is called direct or indirect in the zone of the magnetic cell, which is twice as large as the crystal's primitive cell and folds its bands.", "In our tests on five chlorides and bromides, the gap in r²SCAN with a U was up to 1.5 eV too narrow.", "r²SCAN+U+rVV10 can choose the wrong magnetic order, or give one to a crystal that really has none."], "structure": {"cell": {"a": 7.249, "c": 8.881}, "sites": [["Rb", "1a", 0, 0, 0], ["Rb", "2d", "1/3", "2/3", 0.3326], ["Cd", "2d", "1/3", "2/3", 0.8285], ["Mn", "1b", 0, 0, 0.5], ["Cl", "3e", 0.5, 0, 0], ["Cl", "6i", 0.1635, 0.8365, 0.6625]], "relaxed_in": "r²SCAN+U+rVV10 (U = 1.7 eV on Mn)", "before_relaxation": {"source": "a calculated one from the Alexandria database", "space_group": "P-3m1", "cell": {"a": 7.371, "c": 9.032}, "sites": [["Rb", "1a", 0, 0, 0], ["Rb", "2d", "1/3", "2/3", 0.3324], ["Cd", "2d", "1/3", "2/3", 0.8267], ["Mn", "1b", 0, 0, 0.5], ["Cl", "3e", 0.5, 0, 0], ["Cl", "6i", 0.1623, 0.8377, 0.6607]]}}, "values": {"formation_energy_eV_per_atom": -1.803, "energy_above_hull_meV_per_atom": 16, "band_gap_eV": 2.45, "gap_is_direct": false, "least_direct_gap_eV": 2.73, "density_g_per_cm3": 3.51, "volume_Å3_per_atom": 26.95, "magnetic_order": "antiferromagnetic", "kind_of_order_is_decided_in_this_method": true, "net_moment_μB_per_formula_unit": 0.0, "dimensions_of_bonding": 3, "is_polar": false, "nearest_neighbours_Å": {"Mn–Cl": 2.51, "Cd–Cl": 2.59, "Rb–Cl": 3.62}, "neighbours": {"Rb1": "12 Cl (6 at 3.62 and 6 at 3.63 Å) [RbCl₁₂ cuboctahedron]", "Rb2": "12 Cl (6 at 3.62 and 6 at 3.63 Å) [RbCl₁₂ cuboctahedron]", "Cd": "6 Cl at 2.59 Å [CdCl₆ octahedron]", "Mn": "6 Cl at 2.51 Å [MnCl₆ octahedron]", "Cl1": "2 Cd at 2.59 Å (180° apart) and 4 Rb at 3.62 Å", "Cl2": "1 Mn at 2.51 Å, 1 Cd at 2.59 Å (Mn–Cl–Cd 180°) and 4 Rb (1 at 3.62 and 3 at 3.63 Å)"}, "lowest_mixture_of_other_formulas": [{"formula": "RbCdCl3", "space_group": "Pnma", "share_of_atoms": 0.667, "formation_energy_eV_per_atom": -1.762, "structure_is_from": "the Materials Project"}, {"formula": "RbMnCl3", "space_group": "P6_3/mmc", "share_of_atoms": 0.333, "formation_energy_eV_per_atom": -1.933, "structure_is_from": "the Materials Project"}], "energy_above_that_mixture_meV_per_atom": 16}, "notes_on_the_results": {"notes": ["Through its 6 Cl, Cd shares corners with 3 Cd (Cd–Cl–Cd 180°) and 3 Mn. Through its 6 Cl, Mn shares corners with 6 Cd. That count leaves out Rb.", "Occupations of the d shells' natural orbitals, out of 1 for each spin, with U = 1.7 eV on Mn: Mn, majority 1.00 × 3, 0.99 × 2 and minority 0.10, 0.09, 0.03 × 3."]}, "run_times": {"relaxation_and_ground_state": ["The learned potential PET-OMat, first guess at the structure, which DFT may not use (15 atoms): 6 s on 4 vCPUs (AMD EPYC).", "r²SCAN+U+rVV10 single point, 3 runs (15 atoms, spin-polarised): from 17 s (36 k-points) to 25 s (48 k-points, light settings) on 4 vCPUs (Intel Xeon), summing to 61 s.", "r²SCAN+U+rVV10 single point, 6 runs (spin-polarised): from 6 s (30 atoms, 24 k-points, light settings) to 28 s (30 atoms, 72 k-points) on 16 vCPUs, summing to 75 s.", "r²SCAN+U+rVV10 relaxation (15 atoms, 36 k-points, spin-polarised, 5 steps): 9 s on 16 vCPUs (Intel Xeon).", "r²SCAN+U+rVV10 single point with band energies, 2 runs (30 atoms, 72 k-points, spin-polarised): 36 s (bands at 51 k-points) and 37 s (bands at 18 k-points) on 16 vCPUs.", "Together these used 46 vCPU-minutes."]}}